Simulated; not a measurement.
{"formula": "Ba2PtBi6", "space_group": "P-3m1", "property": "orbital make-up of the electronic states", "method": {"name": "r²SCAN+rVV10, with Löwdin's projections of the states", "program": "our DFT code", "known_error": "In our tests on 61 crystals, our DFT code and VASP agreed within 0.05 eV on a centre and 1 point on a share nine times in ten, but another choice of orbitals often changes a share by 10 to 60% of itself, and typically moves a centre by 0.1 eV, or by 0.3 for an early metal's d and 0.7 for a metal's p."}, "notes": ["Our DFT code projects the states on free atoms' orbitals, made orthogonal by Löwdin's method, and our own script averages over energy, so counts and shares are approximate.", "A shell's centre is the mean energy of the middle 80% of its filled states, over all its element's atoms, and its marks are the means around their 10% and 90% points. Its count includes its share of the bonds, so a formally empty shell has one too.", "Energies are from the Fermi level, and states are counted down to −12 eV, or −17 for Ba 5p, Bi 6s and Bi 6p. A shell may have gaps between its marks, so its centre is a mean and needn't be a level. Weight in a distant band can pull a mark far out, and the centre too.", "Densities of states are of both spins, and are converged to about 5%, except beside narrow peaks and in dips. Those at the Fermi level are averaged over about 0.1 eV, so beside a steep edge they take in its tail.", "The rest of the states lies in shells that aren't named, such as most elements' outer s, or in no orbital, as between the atoms. Most metals' empty p shells aren't projected on, so their neighbours' counts and shares take in part of that weight.", "The empty d shell of Ba is projected on for the shares, and not for the counts.", "The d shell of Ba is wide enough to take in part of the neighbours' states, so its weight at the Fermi level can be too high.", "These states are calculated without spin–orbit coupling, which would split Ba 5p, Bi 6p and Pt 5d."], "structure": {"cell": {"a": 7.263, "c": 6.29}, "sites": [["Ba", "2d", "1/3", "2/3", 0.2138], ["Pt", "1a", 0, 0, 0], ["Bi", "6i", 0.1728, 0.8272, 0.7127]], "relaxed_in": "r²SCAN+rVV10", "starting_structure": "a calculated one from the Alexandria database"}, "values": {"filled_shells": {"Ba 5p": {"electrons_per_atom": 6.0, "centre_eV": -14.15, "lower_mark_eV": -14.3, "upper_mark_eV": -13.4}, "Pt 5d": {"electrons_per_atom": 9.0, "centre_eV": -3.58, "lower_mark_eV": -4.5, "upper_mark_eV": -1.9}, "Bi 6s": {"electrons_per_atom": 1.9, "centre_eV": -10.96, "lower_mark_eV": -12.3, "upper_mark_eV": -6.9}, "Bi 6p": {"electrons_per_atom": 3.5, "centre_eV": -2.67, "lower_mark_eV": -5.8, "upper_mark_eV": -0.6}}, "states_at_the_fermi_level_per_eV_per_atom": 0.69, "mean_states_per_eV_per_atom_in_ranges_from_the_fermi_level": {"−1.5 to 0 eV": 0.53, "−0.3 to 0 eV": 0.52, "0 to 0.3 eV": 0.55, "0 to 1.5 eV": 0.6}, "shares_at_the_fermi_level_percent": {"Bi 6p": 64, "Ba 5d": 19, "Pt 5d": 7, "Bi 6s": 6, "the rest": 5}, "states_at_the_fermi_level_per_eV_per_atom_of_its_element": {"Ba 5d": 0.58, "Pt 5d": 0.41, "Bi 6s": 0.058, "Bi 6p": 0.66}}, "ground_state": {"method": "r²SCAN+rVV10", "program": "our DFT code", "energy_above_hull_meV_per_atom": 97, "magnetic_order": "none"}, "notes_on_the_results": {"notes": ["Within 1.5 eV of the Fermi level the density of states, per eV and atom and averaged over about 0.1 eV, is highest (0.80) at the upper end of that range. Within 1.5 eV of the Fermi level it is lowest (0.40) at −1.00 eV."]}, "run_times": {"this_property": ["Our DFT code, r²SCAN+rVV10 single point with density of states, 2 runs (9 atoms, 6×6×6 k-mesh, 11×11×11 k-mesh for the density of states): 25 to 28 s each on 16 vCPUs (AMD EPYC).", "Of these, the runs added for the analysis of the shells (methods run: r²SCAN+rVV10) used 7.5 vCPU-minutes.", "Of these, the runs added for the analysis of the Fermi level (methods run: r²SCAN+rVV10) used 6.7 vCPU-minutes.", "A calculation may also rest on runs that weren't added for it."]}}